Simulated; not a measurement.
{"series": "recombinative desorption, as the strain changes (reaction: Cl* + H* → HCl(g); crystal: Si₀.₅Ge₀.₅; face: (001)-2×1; cover of the other sites: none; at neighbouring atoms of two dimers in one row (Si–Cl and Si–H))", "what_changes": "the strain", "about": "These values are gathered from the members' own records, and the series may have further members that aren't given here. A pair of members is compared in the methods that have both. The methods disagree on it if two put it in opposite orders, each by more than any stated margin, and it's otherwise too close to tell if one is within that margin. Signs are counted likewise. A percentage is null where the mean size is within the margin. Agreement between methods doesn't show that they're right.", "quantities": [{"quantity": "the largest rise on the whole way from the reactants to the products, any desorption included, in eV", "methods_and_checks": ["Plane-wave PAW DFT on slabs in the DFT code, with no zero-point terms. A learned potential proposed the structures, r²SCAN+rVV10 converged them, and any other method is a single point on those. This sort of step missed our check against measurements. Against 6 measured barriers to the desorption of H₂ from Si, Ge and diamond, and of HCl and HBr from Ge, with zero-point terms added and the lowest of our mechanisms for each, r²SCAN+rVV10 was off by 0.33 eV on average (15% of their mean size), and too high in 4. On the same structures the error was 0.34 eV (15%) in HSE06-D3(BJ), 0.43 eV (19%) in rev-vdW-DF2, 0.49 eV (21%) in RPBE. Of 8 differences over 0.3 eV between those cases, r²SCAN+rVV10 had the right sign in 8, and was off by 0.63 eV (39%) on average. Most of the references rest on desorption peaks with an assumed prefactor, and are uncertain by about 15%. The largest misses, on diamond, are each for one mechanism. RPBE has no dispersion term, so can put a state that dispersion binds, as it does a large adsorbed molecule, far too high. The methods' agreement is therefore also counted without it."], "members": [{"member": "that of growth on Si", "note": "Its own record lists a doubt.", "r²SCAN+rVV10": 2.65, "HSE06-D3(BJ)": 2.56, "rev-vdW-DF2": 2.38, "RPBE": 2.07}, {"member": "none", "note": "No saddle was found.", "r²SCAN+rVV10": 2.68, "HSE06-D3(BJ)": 2.57, "rev-vdW-DF2": 2.41, "RPBE": 2.06}], "agreement": {"margin": 0.03, "all methods but RPBE": {"on_each_member's_sign": {"agree": 2, "disagree": 0}, "on_each_pair's_order": {"agree": 0, "disagree": 0, "too_close_to_tell": 1}}, "all methods": {"on_each_member's_sign": {"agree": 2, "disagree": 0}, "on_each_pair's_order": {"agree": 0, "disagree": 0, "too_close_to_tell": 1}}, "HSE06-D3(BJ) against r²SCAN+rVV10": {"on_each_member's_sign": {"agree": 2, "disagree": 0}, "on_each_pair's_order": {"agree": 0, "disagree": 0, "too_close_to_tell": 1}, "mean_difference": -0.1, "mean_absolute_difference_as_percent_of_the_mean_size": 3.8, "mean_absolute_difference_in_changes_between_members_as_percent_of_their_mean_size": 66.7}, "rev-vdW-DF2 against r²SCAN+rVV10": {"on_each_member's_sign": {"agree": 2, "disagree": 0}, "on_each_pair's_order": {"agree": 0, "disagree": 0, "too_close_to_tell": 1}, "mean_difference": -0.27, "mean_absolute_difference_as_percent_of_the_mean_size": 10.1, "mean_absolute_difference_in_changes_between_members_as_percent_of_their_mean_size": 0.0}, "RPBE against r²SCAN+rVV10": {"on_each_member's_sign": {"agree": 2, "disagree": 0}, "on_each_pair's_order": {"agree": 0, "disagree": 0, "too_close_to_tell": 1}, "mean_difference": -0.6, "mean_absolute_difference_as_percent_of_the_mean_size": 22.5, "mean_absolute_difference_in_changes_between_members_as_percent_of_their_mean_size": 133.3}}}, {"quantity": "the reaction energy, in eV", "methods_and_checks": ["Plane-wave PAW DFT on slabs in the DFT code, with no zero-point terms. A learned potential proposed the structures, r²SCAN+rVV10 converged them, and any other method is a single point on those. This sort of step missed our check against measurements. Against 6 measured barriers to the desorption of H₂ from Si, Ge and diamond, and of HCl and HBr from Ge, with zero-point terms added and the lowest of our mechanisms for each, r²SCAN+rVV10 was off by 0.33 eV on average (15% of their mean size), and too high in 4. On the same structures the error was 0.34 eV (15%) in HSE06-D3(BJ), 0.43 eV (19%) in rev-vdW-DF2, 0.49 eV (21%) in RPBE. Of 8 differences over 0.3 eV between those cases, r²SCAN+rVV10 had the right sign in 8, and was off by 0.63 eV (39%) on average. Most of the references rest on desorption peaks with an assumed prefactor, and are uncertain by about 15%. The largest misses, on diamond, are each for one mechanism. RPBE has no dispersion term, so can put a state that dispersion binds, as it does a large adsorbed molecule, far too high. The methods' agreement is therefore also counted without it."], "members": [{"member": "that of growth on Si", "note": "Its own record lists a doubt.", "r²SCAN+rVV10": 2.65, "HSE06-D3(BJ)": 2.56, "rev-vdW-DF2": 2.38, "RPBE": 2.02}, {"member": "none", "r²SCAN+rVV10": 2.68, "HSE06-D3(BJ)": 2.57, "rev-vdW-DF2": 2.41, "RPBE": 2.06}], "agreement": {"margin": 0.03, "all methods but RPBE": {"on_each_member's_sign": {"agree": 2, "disagree": 0}, "on_each_pair's_order": {"agree": 0, "disagree": 0, "too_close_to_tell": 1}}, "all methods": {"on_each_member's_sign": {"agree": 2, "disagree": 0}, "on_each_pair's_order": {"agree": 0, "disagree": 0, "too_close_to_tell": 1}}, "HSE06-D3(BJ) against r²SCAN+rVV10": {"on_each_member's_sign": {"agree": 2, "disagree": 0}, "on_each_pair's_order": {"agree": 0, "disagree": 0, "too_close_to_tell": 1}, "mean_difference": -0.1, "mean_absolute_difference_as_percent_of_the_mean_size": 3.8, "mean_absolute_difference_in_changes_between_members_as_percent_of_their_mean_size": 66.7}, "rev-vdW-DF2 against r²SCAN+rVV10": {"on_each_member's_sign": {"agree": 2, "disagree": 0}, "on_each_pair's_order": {"agree": 0, "disagree": 0, "too_close_to_tell": 1}, "mean_difference": -0.27, "mean_absolute_difference_as_percent_of_the_mean_size": 10.1, "mean_absolute_difference_in_changes_between_members_as_percent_of_their_mean_size": 0.0}, "RPBE against r²SCAN+rVV10": {"on_each_member's_sign": {"agree": 2, "disagree": 0}, "on_each_pair's_order": {"agree": 0, "disagree": 0, "too_close_to_tell": 1}, "mean_difference": -0.625, "mean_absolute_difference_as_percent_of_the_mean_size": 23.5, "mean_absolute_difference_in_changes_between_members_as_percent_of_their_mean_size": 33.3}}}]}